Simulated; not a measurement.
{"formula": "CaGdAgS3", "space_group": "C2/m", "property": "magnetic ground state among collinear orders", "method": {"name": "r²SCAN", "program": "dft", "known_error": "On compounds whose moments are Gd's in our tests, it told rightly whether a magnet has a net moment or is an antiferromagnet in 74 of 88, and gave a net moment to 14 of the 68 antiferromagnets. Its competing phases and elements may have used any of our builds. Put on one zero, their energies agreed within 0.13 meV per atom in nine of ten, but about one magnetic run in fifty ended in another state."}, "notes": ["The moments are spins alone, and a site's is that within a sphere whose radius is about 0.4 of its atom's shortest bond."], "caution": "Some of these results are doubtful; see the notes after them.", "structure": {"cell": {"a": 17.312, "b": 3.902, "c": 8.203, "beta": 104.01}, "sites": [["Ag", "4i", 0.0247, 0, 0.7139], ["Ca", "4i", 0.3698, 0, 0.9291], ["Gd", "4i", 0.3351, 0, 0.4083], ["S", "2a", 0, 0, 0], ["S", "2d", 0, 0.5, 0.5], ["S", "4i", 0.1709, 0, 0.3516], ["S", "4i", 0.1815, 0, 0.8359]], "relaxed_in": "r²SCAN", "starting_structure": "a calculated one from the Open Quantum Materials Database"}, "values": {"magnetic_order": "antiferromagnetic", "kind_of_order_is_decided_in_this_method": true, "net_moment_μB_per_formula_unit": 0.0, "site_moments_μB": {"Gd": [6.96, -6.96]}, "list_of_orders": [{"order": "the ground state's order (spins opposed in none of the Gd–Gd pairs at 3.90 Å, all at 4.11 Å, all at 5.54 Å and all at 6.91 Å)", "energy_meV_per_magnetic_atom": -2.4}, {"order": "spins opposed in none of the Gd–Gd pairs at 3.90 Å, all at 4.11 Å, all at 5.54 Å and none at 6.91 Å", "energy_meV_per_magnetic_atom": -2.4}, {"order": "spins opposed in none of the Gd–Gd pairs at 3.90 Å, all at 4.11 Å, none at 5.54 Å and all at 6.91 Å", "energy_meV_per_magnetic_atom": -1.5}, {"order": "spins opposed in none of the Gd–Gd pairs at 3.90 Å, all at 4.11 Å, none at 5.54 Å and none at 6.91 Å", "energy_meV_per_magnetic_atom": -1.5}, {"order": "parallel spins", "energy_meV_per_magnetic_atom": 0}]}, "ground_state": {"method": "r²SCAN", "program": "dft", "energy_above_hull_meV_per_atom": 46}, "notes_on_the_results": {"notes": ["By their coarse meshes of k-points, the list's energies can be several meV off.", "Spins are parallel out to 3.90 Å, and opposed in all of the Gd–Gd pairs at 4.11 Å and in all at 5.54 Å. The spins form alternating (100) layers, 2.9 to 5.5 Å apart. The pairs that S bridges at over 140° are Gd–S–Gd at 5.54 Å (180°), all opposed.", "This is the lowest state found from ten collinear starts. The list's distances and energies, per Gd, are from rougher runs with fewer k-points, on the structure relaxed from parallel spins. With the full k-points, and relaxed only where that promised a gain, this state lies 2.4 meV per Gd below parallel spins. Relaxing this order promised next to no gain, so its structure is the one to which the parallel start relaxed. The list leaves out further states, from −1.4 up.", "At its size, the gap in r²SCAN is typically 20 to 40% too narrow, by our tests, and can be under half the real one."]}}